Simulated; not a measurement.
{"formula": "Mg2Ag5In2", "space_group": "Amm2", "property": "Bader charges", "method": {"name": "r²SCAN, with Bader's analysis of the density", "program": "our DFT code", "known_error": "In our tests on over 100 crystals, our DFT code's and VASP's mean charges of an element differed by 0.01 e in the median, and by about 0.3 e at most, in perchlorates, where our DFT code's match a calculation with all the electrons."}, "notes": ["Sites are numbered by element in the order of the structure's list, and are given only where an element's atoms differ by 0.05 e or more.", "A Bader charge is not an oxidation state: in a salt it's usually smaller, and in an alloy it also counts how the atoms share the space.", "Our own script averages the atoms' charges, and gives any maximum of the density on a bond between two like atoms of a non-metal or metalloid to those atoms.", "Electrons between the atoms, as in an electride, count as an atom's unless the density has a maximum there."], "caution": "The crystal's structure or ground state is in some doubt; see the notes after the results.", "values": {"mean_charges_e": {"Mg": 1.53, "Ag": -0.6, "In": -0.03}, "charges_of_unlike_sites_e": {"Ag1": -0.64, "Ag2": -0.4, "Ag3": -0.78, "In1": 0.39, "In2": -0.44}, "mean_basin_volumes_Å3": {"Mg": 6.7, "Ag": 22.1, "In": 22.5}}, "structure": {"cell": {"a": 8.613, "b": 4.742, "c": 8.257}, "sites": [["Mg", "4c", 0.3154, 0, 0], ["Ag", "2a", 0, 0, 0.0043], ["Ag", "4c", 0.1682, 0, 0.6686], ["Ag", "4c", 0.3366, 0, 0.3328], ["In", "2a", 0, 0, 0.3367], ["In", "2b", 0.5, 0, 0.6661]], "relaxed_in": "r²SCAN", "starting_structure": "a calculated one from the Alexandria database"}, "ground_state": {"method": "r²SCAN", "program": "our DFT code", "energy_above_hull_meV_per_atom": 53, "magnetic_order": "none"}, "notes_on_the_results": {"notes": ["The remaining notes are on the crystal's structure and ground state.", "The crystal's relaxation moved far from the starting structure.", "The crystal's structure is within 0.1 Å of space group P-6m2."]}, "run_times": {"this_property": ["Our DFT code, r²SCAN single point with Bader charges (9 atoms, 540 k-points): 47 s on 4 vCPUs (AMD EPYC)."]}}